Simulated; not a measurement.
{"formula": "Ni2Rh3Pt3", "space_group": "Pmmm", "property": "orbital make-up of the electronic states", "method": {"name": "r²SCAN, with Löwdin's projections of the states", "program": "our DFT code", "known_error": "In our tests on 61 crystals, our DFT code and VASP agreed within 0.05 eV on a centre and 1 point on a share nine times in ten, but another choice of orbitals often changes a share by 10 to 60% of itself, and typically moves a centre by 0.1 eV, or by 0.3 for an early metal's d and 0.7 for a metal's p."}, "notes": ["Our DFT code projects the states on free atoms' orbitals, made orthogonal by Löwdin's method, and our own script averages over energy, so counts and shares are approximate.", "A shell's centre is the mean energy of the middle 80% of its filled states, over all its element's atoms, and its marks are the means around their 10% and 90% points. Its count includes its share of the bonds, so a formally empty shell has one too.", "Energies are from the Fermi level, and states are counted down to −12 eV. A shell may have gaps between its marks, so its centre is a mean and needn't be a level. Weight in a distant band can pull a mark far out, and the centre too.", "Densities of states are of both spins, and are converged to about 5%, except beside narrow peaks and in dips. Those at the Fermi level are averaged over about 0.1 eV, so beside a steep edge they take in its tail.", "The rest of the states lies in shells that aren't named, such as most elements' outer s, or in no orbital, as between the atoms. Most metals' empty p shells aren't projected on, so their neighbours' counts and shares take in part of that weight.", "These states are calculated without spin–orbit coupling, which would split Pt 5d.", "The remaining notes are on the crystal's structure and ground state.", "r²SCAN can give a metal moments that are too large, or that the real one lacks, and can choose the wrong order."], "structure": {"cell": {"a": 3.784, "b": 3.796, "c": 7.626}, "sites": [["Ni", "2q", 0, 0, 0.2457], ["Rh", "1b", 0.5, 0, 0], ["Rh", "1e", 0, 0.5, 0], ["Rh", "1g", 0, 0.5, 0.5], ["Pt", "1d", 0.5, 0, 0.5], ["Pt", "2t", 0.5, 0.5, 0.2475]], "relaxed_in": "r²SCAN", "starting_structure": "a calculated one from the Alexandria database"}, "values": {"filled_shells": {"Ni 3d": {"electrons_per_atom": 8.7, "centre_eV": -2.2, "lower_mark_eV": -4.4, "upper_mark_eV": -0.7}, "Rh 4d": {"electrons_per_atom": 8.2, "centre_eV": -2.89, "lower_mark_eV": -5.7, "upper_mark_eV": -0.6}, "Pt 5d": {"electrons_per_atom": 8.9, "centre_eV": -3.86, "lower_mark_eV": -6.1, "upper_mark_eV": -1.0}}, "states_at_the_fermi_level_per_eV_per_atom": 1.03, "mean_states_per_eV_per_atom_in_ranges_from_the_fermi_level": {"−1.5 to 0 eV": 1.44, "−0.3 to 0 eV": 0.99, "0 to 0.3 eV": 1.27, "0 to 1.5 eV": 0.8}, "shares_at_the_fermi_level_percent": {"Rh 4d": 41, "Ni 3d": 26, "Pt 5d": 26, "the rest": 7}, "states_at_the_fermi_level_per_eV_per_atom_of_its_element": {"Ni 3d": 1.09, "Rh 4d": 1.12, "Pt 5d": 0.72}}, "ground_state": {"method": "r²SCAN", "program": "our DFT code", "energy_above_hull_meV_per_atom": 26, "magnetic_order": "ferromagnetic"}, "notes_on_the_results": {"notes": ["Within 1.5 eV of the Fermi level the density of states, per eV and atom and averaged over about 0.1 eV, is highest (1.91) at −0.90 eV. Within 1.5 eV of the Fermi level it is lowest (0.26) at the upper end of that range."]}, "run_times": {"this_property": ["Our DFT code, r²SCAN single point with density of states (8 atoms, 405 k-points, 2,601-point k-mesh for the density of states, spin-polarised): 52 s on 16 vCPUs (AMD EPYC)."]}}